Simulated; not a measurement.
{"formula": "Sc2FeAu", "space_group": "P4/mmm", "property": "magnetic ordering temperature, exchange couplings and magnons", "method": {"name": "r²SCAN linear response, with a classical Monte Carlo", "program": "The DFT code and UppASD 6.0.2"}, "notes": ["The spins are turned slightly, with all the electrons free to relax, and the energy is mapped on E = −Σ J e·e over pairs of unit vectors, so a positive J favours parallel spins.", "The Curie–Weiss temperature is much rougher than an ordering temperature, and can have the wrong sign where couplings compete.", "A coupling's neighbours are the number of such pairs that an atom of its first site has, on average.", "The values leave out spin–orbit coupling.", "The remaining notes are on the crystal's structure and ground state.", "r²SCAN puts the magnetic metals Cr, Fe and Co too low in energy beside many of their compounds, so one that has been made can seem unstable, most of all where that element is among its competing phases.", "r²SCAN can give a metal moments that are too large, or that the real one lacks, and can choose the wrong order."], "values": {"curie_temperature_K": 850, "mean_field_temperature_K": 1150, "curie_weiss_temperature_K": 1150, "model_keeps_the_order": true, "magnon_bandwidth_meV": 478, "spin_wave_stiffness_meV_Å2": 1820, "exchange_stiffness_pJ_per_m": 11, "mean_spins_by_hirshfeld_partitioning_μB": {"Fe": 2.02}, "chief_couplings": [{"pair": "Fe–Fe", "distance_Å": 3.28, "neighbours": 4, "J_meV": 50.2}, {"pair": "Fe–Fe", "distance_Å": 4.64, "neighbours": 4, "J_meV": 6.4}, {"pair": "Fe–Fe", "distance_Å": 6.57, "neighbours": 4, "J_meV": 8.2}, {"pair": "Fe–Fe", "distance_Å": 6.61, "neighbours": 2, "J_meV": 28.8}, {"pair": "Fe–Fe", "distance_Å": 8.08, "neighbours": 8, "J_meV": -1.5}]}, "structure": {"cell": {"a": 3.284, "c": 6.607}, "sites": [["Sc", "2g", 0, 0, 0.2329], ["Fe", "1c", 0.5, 0.5, 0], ["Au", "1d", 0.5, 0.5, 0.5]], "relaxed_in": "r²SCAN", "starting_structure": "a calculated one from the Alexandria database"}, "ground_state": {"method": "r²SCAN", "program": "dft", "energy_above_hull_meV_per_atom": 126, "magnetic_order": "ferromagnetic"}, "notes_on_the_results": {"notes": ["In this calculation it is a metal. The moment on Sc (0.46 μB) counts as induced, and not as a spin. Induced moments are by Hirshfeld's partitioning. The spins of Fe are given the atoms' own moments, by Hirshfeld's partitioning, since the DFT code's figure for the moment that turns with each is much smaller, or of the other sign. The magnons depend on that choice, and are rough.", "All of one atom's couplings add up to: Fe +299 meV. The model fades them out between 12 and 24 Å, and each sum is of the faded ones, though the chief couplings are given whole.", "In the model this order is stable against every small turn, so no spiral, canting or other order lies lower.", "The magnons are from linear spin-wave theory without anisotropy. The stiffness is for the crystal's own net moment, which is 0.51 times the sum of the model's spins. The higher magnons would be broadened by the electrons' spin flips.", "The response is on a k-mesh of 1,800 points, with a smearing of 0.1 eV.", "A metal's distant couplings converge slowly. In our test on 142 metals of up to 16 atoms, by the force theorem, a k-mesh 1.5 times as fine, with the couplings faded out by 36 Å, changed the mean-field temperature by a median 1%. It changed those stiffnesses and magnon speeds that we would give as values by a median 3%, and one in ten by over 14%, and it reversed the order's stability against small turns in 9 of the metals."]}, "run_times": {"this_property": ["r²SCAN single point (4 atoms, 192 k-points, spin-polarised, light settings): 8 s on 4 vCPUs (Intel Xeon).", "r²SCAN single point with exchange couplings (4 atoms, 1,800 k-points, spin-polarised): 6.4 min on 4 vCPUs (Intel Xeon).", "UppASD, classical Heisenberg Monte Carlo temperature scan with the model's ground state and spin waves (1 spin and 407 couplings per cell, supercells of some thousands of spins): 5.9 min on 2 vCPUs (AMD EPYC).", "Together these used 38 vCPU-minutes."]}}